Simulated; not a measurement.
{"formula": "CsSnI3", "space_group": "Pnma", "property": "relaxed structure and ground state", "method": {"name": "optB86b-vdW", "program": "VASP 6.6.1", "in_general": "The crystal is relaxed with density functional theory in VASP, a plane-wave PAW code, using optB86b-vdW, a nonlocal van der Waals functional, with spin. DFT starts from a learned potential's guess (PET-MAD or PET-OMat) where that lies near the starting structure, and from the starting structure too where the guess goes far. A few collinear magnetic orders are tried wherever a moment survives, and the relaxation keeps the starting symmetry unless such an order lowers it. All this is at 0 K, for perfectly ordered crystals, without zero-point energy, spin–orbit coupling or a Hubbard U. VASP gives the energies, forces and stresses, and our own optimiser moves the atoms and the cell, with the stress corrected for the finite cutoff.", "caveats": ["Spin–orbit coupling, which is left out, may narrow this gap. In our tests on 207 iodides, pooled over methods from PBE and r²SCAN to hybrids and G₀W₀, it took 0.2 eV off the gap in the median, and up to 0.5.", "Two forms have this group. This is the black perovskite, and the yellow form is calculated apart."]}, "values": {"volume_Å3_per_atom": 45.49, "density_g_per_cm3": 4.62, "formation_energy_eV_per_atom": -0.977, "band_gap_eV": 0.84, "least_direct_gap_eV": 0.84, "magnetic_order": "none"}, "structure": {"cell": {"a": 8.904, "b": 12.355, "c": 8.269}, "sites": [["Cs", "4c", 0.0809, 0.25, 0.5335], ["Sn", "4a", 0, 0, 0], ["I", "4c", 0.0021, 0.25, 0.0701], ["I", "8d", 0.1943, 0.5343, 0.3138]], "relaxed_in": "optB86b-vdW", "starting_structure": "a calculated one from the Materials Project", "before_relaxation": {"space_group": "Pnma", "cell": {"a": 8.678, "b": 12.624, "c": 8.73}, "sites": [["Cs", "4c", 0.005, 0.25, 0.4906], ["Sn", "4a", 0, 0, 0], ["I", "4c", 0.0004, 0.25, 0.0198], ["I", "8d", 0.2024, 0.5083, 0.2972]]}}, "notes_on_the_results": {"notes": ["Relaxed CsSnI₃: space group Pnma, 20 atoms in the primitive cell, 45.49 Å³ per atom, 4.62 g/cm³", "Neighbours: Cs has 9 I at 3.83 to 4.49 Å [1 more I at 5.22 Å]. Sn has 6 I (2 at 3.14, 2 at 3.15 and 2 at 3.16 Å) [SnI₆ octahedron, angles 87 to 93°]. I1 has 2 Sn at 3.14 Å (159° apart) and 3 Cs (1 at 3.85, 1 at 3.90 and 1 at 4.49 Å). I2 has 2 Sn at 3.15 and 3.16 Å (149° apart) and 3 Cs (1 at 3.83, 1 at 4.06 and 1 at 4.08 Å).", "DFT ends in this structure both from the starting structure and from a learned potential's guess.", "Formation energy: −0.977 eV per atom, from bcc Cs (space group Im-3m), white Sn (space group I4_1/amd; optB86b-vdW puts this form 23 meV per atom lower than grey Sn) and solid I₂ (space group Cmce).", "Magnetism: no moments survive from a start with parallel spins.", "Band gap (optB86b-vdW): 0.84 eV, direct, at Γ. Spin–orbit coupling, which is left out, may narrow this gap. In our tests on 207 iodides, pooled over methods from PBE and r²SCAN to hybrids and G₀W₀, it took 0.2 eV off the gap in the median, and up to 0.5."]}, "run_times": {"this_calculation": ["VASP, optB86b-vdW single point, 2 runs (20 atoms, 8 k-points, spin-polarised, light settings): 2.2 to 3.1 min each on 32 vCPUs (AMD EPYC).", "The learned potential PET-OMat, finite-difference Hessian to precondition DFT's relaxation, 3 runs (20 atoms): 9 to 14 s each on 4 vCPUs, summing to 32 s.", "VASP, optB86b-vdW relaxation, 3 runs (20 atoms): from 6.7 min (24 k-points, 3 steps) to 18 min (8 k-points, 12 steps) on 32 vCPUs, summing to 35 min.", "VASP, optB86b-vdW single point with band energies (20 atoms, 24 k-points, bands at 92 k-points): 13 min on 32 vCPUs (AMD EPYC).", "Together these used 29 vCPU-hours."]}}